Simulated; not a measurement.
{"formula": "Cs2YbP2O7", "space_group": "Cm", "property": "band gap", "method": {"name": "HSE06, without phonons or spin–orbit coupling, but for the values that name the coupling", "program": "dft", "known_error": "In our tests on two compounds of divalent ytterbium, HSE06's gap without spin–orbit coupling was 0.3 and 0.85 eV narrower than the measured one."}, "notes": ["The change that spin–orbit coupling makes to the gap is from HSE06 made self-consistent with it.", "HSE06 puts ytterbium's filled 4f levels too high, so a gap that starts from them is too narrow, and far too narrow with the coupling.", "Coordinates of k are in the reciprocal axes of the conventional cell.", "The remaining notes are on the crystal's structure and ground state.", "r²SCAN binds trivalent Yb too weakly, by about 0.6 eV for each Yb atom beyond its usual error, and divalent YbCl₂ by 0.4, in our tests against measurement.", "r²SCAN puts ytterbium's filled 4f states too high, so the real gap may be much wider than r²SCAN's."], "caution": "The crystal's structure or ground state is in some doubt; see the notes after the results.", "structure": {"cell": {"a": 10.35, "b": 5.976, "c": 7.416, "beta": 118.63}, "sites": [["Cs", "2a", 0, 0, 0], ["Cs", "2a", 0.4298, 0, 0.3237], ["Yb", "2a", 0.2114, 0, 0.6586], ["P", "2a", 0.6358, 0, 0.9126], ["P", "2a", 0.7861, 0, 0.3979], ["O", "2a", 0.4694, 0, 0.806], ["O", "2a", 0.6751, 0, 0.152], ["O", "2a", 0.944, 0, 0.4339], ["O", "4b", 0.2024, 0.2863, 0.8795], ["O", "4b", 0.2426, 0.2875, 0.4674]], "relaxed_in": "r²SCAN", "starting_structure": "a guess, made by putting other elements into another crystal's structure, and relaxing or resizing it with learned potentials"}, "values": {"band_gap_eV": 2.33, "gap_type": "direct", "valence_top_at": "Γ", "conduction_bottom_at": "Γ", "least_direct_gap_eV": 2.33, "band_gap_with_spin_orbit_eV": 1.72, "least_direct_gap_with_spin_orbit_eV": 1.72}, "ground_state": {"method": "r²SCAN", "program": "dft", "energy_above_hull_meV_per_atom": 28, "band_gap_eV": 0.19, "band_gap_with_spin_orbit_eV": 0.0, "magnetic_order": "none"}, "notes_on_the_results": {"notes": ["The valence bands are as high at the zone-boundary point k = (0.5, 0.5, −0.5), to within 0.01 eV.", "The remaining notes are on the crystal's structure and ground state.", "Another structure of this formula, one built by analogy with a form of Cs₂SrP₂O₇, in space group C2/c, lies 12 meV per atom below the crystal.", "Spin–orbit coupling takes the ground state's density of states at the Fermi level from 0.00 to 1.10 per eV per atom."]}, "run_times": {"this_property": ["HSE06 single point with band energies, 2 runs (12 atoms): 59 s (48 k-points, bands at 3 k-points) and 1.9 min (84 k-points, bands at 4 k-points) on 16 vCPUs.", "HSE06+SOC single point with band energies (12 atoms, 48 k-points, bands at 1 k-point): 4.1 min on 16 vCPUs (AMD EPYC).", "Together these used 1.9 vCPU-hours."]}}